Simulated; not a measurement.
{"title": "Co-reactant's ligand exchange, on β-Si₃N₄(0001) with 6.0 NH₂ and 6.0 NH per nm²: first AlMe₃ monomer binds at N–H and loses Me as CH₄; then NH₃ replaces the grafted group's Me with NH₂, releasing CH₄; and in this step NH₃ replaces the grafted group's Me with NH₂, releasing CH₄", "sort": "co-reactant's ligand exchange", "process": "Steps of this sort occur in a co-reactant's half-cycle of atomic layer deposition. These molecules and this surface are one of many combinations that were calculated for comparison, and need not be a working process.", "equation": "N–AlMe(NH₂)* + NH₃ → N–Al(NH₂)₂* + CH₄", "notation": "A star marks what is bound to the surface. The atoms before a grafted atom count the surface's hydrogens that its ligands have taken, and it may be bonded to more. Me is methyl.", "surface": "β-Si₃N₄(0001) with 6.0 NH₂ and 6.0 NH per nm², carrying the product of N–H* + AlMe₃ → N–AlMe₂* + CH₄, and then of N–AlMe₂* + NH₃ → N–AlMe(NH₂)* + CH₄. Its Al atom is bonded to one N and two NH₂ of the face's own", "molecules": ["AlMe₃, trimethylaluminium (TMA)", "NH₃, ammonia", "CH₄, methane"], "series": [{"series": "on β-Si₃N₄(0001) with 6.0 NH₂ and 6.0 NH per nm²: first MMe₃ binds at N–H and loses Me as CH₄; then NH₃ replaces the grafted group's Me with NH₂, releasing CH₄; and in this step NH₃ replaces the grafted group's Me with NH₂, releasing CH₄", "what_changes": "the central atom M", "here": "Al"}, {"series": "on β-Si₃N₄(0001) with 6.0 NH₂ and 6.0 NH per nm²: first AlL₃ binds at N–H and loses L as HL; then NH₃ replaces the grafted group's L with NH₂, releasing HL; and in this step NH₃ replaces the grafted group's L with NH₂, releasing HL", "what_changes": "the ligand L", "here": "Me"}, {"series": "on β-Si₃N₄(0001) with 6.0 NH₂ and 6.0 NH per nm²: NH₃ replaces one Me of grafted AlMe₃ monomer after another", "what_changes": "the number of ligands already replaced", "here": 1}], "method": {"slab": "The slab was cut from the bulk crystal, with five atomic planes. Its lowest layers are held at the bulk's places, and their cut bonds are capped with H. Its top was annealed with the learned potential PET-MAD-S 1.6, and r²SCAN+rVV10 then chose among several forms. The cell has r²SCAN+rVV10's own lattice constants. The crystal's own narrow channels run straight through the slab, to its held back. For this record DFT relaxed all but the 60 held atoms of the slab's 166 (AlSi₄₅CH₄₉N₇₀), in a periodic cell of 13.16 by 13.16 Å at 120° (1.50 nm²) that is 25 Å high. Any DFT that went into making the slab beforehand, as for its lattice constants, was done in our DFT code, another plane-wave PAW code.", "dft": "Plane-wave PAW DFT in VASP 6.6.1, with a cutoff of 500 eV, the Γ point alone, Gaussian smearing of 0.01 eV and a dipole correction. Each gas is one molecule in a box, at the same cutoff. The PAW datasets are VASP's Al, C_GW_new, H_GW, N_GW_new and Si, whose projectors are applied in real space on slabs. Structures were converged on r²SCAN+rVV10's own forces, to 0.03 eV/Å unless a doubt says otherwise, by our optimiser, in which a learned potential only chooses the next point. Each energy is then a single point from a fresh start, with its total moment held at a whole number. Where a closed shell on a slab had orbitals that polarise easily, or a narrow gap, a start with opposed moments was tried too, and a triplet if that won, if the gap was narrow or, in r²SCAN+rVV10, if one atom had filled and empty levels close together. A molecule with a small gap was tried at other total moments. Other methods began from r²SCAN+rVV10's moments, and on a slab kept an open shell's total. The lowest state is given, and that search can miss a lower one. The values in HSE06-D3(BJ), rev-vdW-DF2 and RPBE are such single points on r²SCAN+rVV10's structures, and not those methods' own minima or saddles. RPBE has no dispersion term, so can put a state that dispersion binds, as it does a large adsorbed molecule, far too high. Short launches in RPBE start each run, seed its spins, and print the charges of r²SCAN+rVV10's orbitals, which they then hold still. Their energies and forces, of which VASP can warn, aren't used.", "search": "Paths were searched with the potential PET-MAD (PET-MAD-S 1.6, learned from r²SCAN without spin), with D3(BJ) added. From 3 choices of reacting atoms it relaxed 217 poses with the bonds half made, tried to climb from 34 of them to saddles, and drove the bonds from 20 other starts, and found 12 paths, repeats included. The choices were of these sorts: at the grafted Al, with the molecule's hydrogen going straight to the Me; at the grafted Al, with the molecule's proton passed on by an NH₂ bonded to one Si; at the grafted Al, with the molecule's proton passed on by an NH₂ bonded to one Al and one Si. A second learned potential made 145 further searches for saddles and relaxed 200 poses of the adsorbed gas. 6 of the lowest paths were then tried in DFT. The record gives one that runs downhill from the gas if there is one, and otherwise the lowest, preferring those without side reactions. Each saddle has a negative curvature in DFT, and was followed down on both sides. A lower path, or another reaction altogether, may exist. Any barrier between the gas and the path's start wasn't searched for in DFT.", "clusters": "A value “on a cluster” is the slab's in HSE06-D3(BJ), plus the named method's less HSE06-D3(BJ)'s on CH23AlN8Si3, which is cut from each structure around the reacting atoms, with H on its 9 cut bonds. A gas is its own cluster. Those runs are PySCF's, all-electron and scalar-relativistic (X2C), with density fitting and no counterpoise correction. The functionals are in x2c-TZVPPall with added diffuse functions, and the VV10 and rVV10 terms are evaluated on densities that were converged without them. Whatever the cluster leaves out, such as most of a molecule's binding by dispersion, stays the hybrid's. As a test of the cut, the change from r²SCAN+rVV10 to HSE06-D3(BJ) in the barrier differs by 0.03 eV between cluster and slab, or 2% of that value. In six other cases, ωB97M-V's values on a cluster lay a mean 0.07 eV (6%) from its values on the whole slab in our DFT code, mostly binding more, and 0.19 eV (25%) for one adsorption.", "zero_point_terms": "They are harmonic, from the vibrations of 20 atoms at and around the reacting bonds, with all the others held. Each is for r²SCAN+rVV10's own states, and needn't suit a method whose value is between others. DFT's are from central differences of 0.03 Å, which soften the turning of an X–H, so that a free H₂'s or HF's reads up to about 200i cm⁻¹. "}, "known_errors": ["This sort of step missed our check against measurements. Against 4 measured apparent activation energies, of silanes with silica's OH and of water with Al–CH₃, with zero-point terms added, r²SCAN+rVV10 was off by 0.27 eV on average (31% of their mean size), and too low in 2. On the same structures the error was 0.26 eV (30%) in HSE06-D3(BJ), 0.28 eV (33%) in rev-vdW-DF2, 0.48 eV (56%) in RPBE. Of 5 differences over 0.3 eV between those cases, r²SCAN+rVV10 had the right sign in 3, and was off by 0.45 eV (55%) on average. One reference was measured in supercritical CO₂, and one is our slope through two measured rates. No barrier of a metal precursor, or on a nitride, was checked. As a rough test of energies, one molecule's ligand exchanges in r²SCAN+rVV10 released this share of a whole cycle's measured heat, which includes the film's condensation: 72% for Al₂O₃. These checks, and any counts of repeated searches, are from calculations in our DFT code, another code. On our DFT code's structures for 81 cases, VASP's barriers and energies differed from that code's by a mean 0.016 eV in r²SCAN+rVV10 (1.4% of their mean size), by 0.009 eV or less in HSE06-D3(BJ) and RPBE (under 1%), and by 0.031 eV in rev-vdW-DF2 (3%). In the 38 quickest of 64 cases that were repeated whole, r²SCAN+rVV10's values differed by a median 0.013 eV (1%). But three of those searches ended with another path or site, and had values up to fourfold, or 1.5 eV, apart.", "In 97 random steps of this kind, searched with one potential, a second search with twice the tries found a path more than 0.1 eV lower, or one with no barrier, in 16, where barriers averaged 0.9 eV. Three slower ones hadn't ended, and neither search can find a mechanism that wasn't among its routes.", "In our DFT code, a finer k-mesh moved barriers and reaction energies by under 0.01 eV on average (under 1%), and by 0.17 eV at most.", "Energies are electronic ones, extrapolated to no smearing, with no zero-point, thermal or entropy terms and no spin–orbit coupling. They hold for this slab and coverage, and the slab's size wasn't varied for this case."], "reacting_bonds": {"site_and_mechanism": "at the grafted Al, with the molecule's proton passed on by an NH₂ bonded to one Al and one Si", "bonds_to_form": ["Al158–N167", "H168–N151", "H157–C159"], "bonds_to_break": ["N167–H168", "N151–H157", "Al158–C159"]}, "outcome": "Three saddles were found on the path.", "values": [{"quantity": "barrier", "definition": "The energy of saddle 1 less that of the adsorbed complex. It's the path's largest rise from a minimum to a later saddle. The path itself starts 0.04 eV above the latter, and no barrier between those two was calculated.", "eV": {"r²SCAN+rVV10": 1.53, "HSE06-D3(BJ)": 1.65, "rev-vdW-DF2": 1.52, "RPBE": 1.61, "ωB97M-V on a cluster": 1.81}, "agreement": "The slab's 3 methods with dispersion span 0.13 eV, or 8% of r²SCAN+rVV10's value.", "zero_point_term_to_add_eV": {"r²SCAN+rVV10": -0.08}}, {"quantity": "saddle's energy from the gas", "definition": "The energy of saddle 1 less that of the reactants apart. It's negative where the saddle lies below the gas's level.", "eV": {"r²SCAN+rVV10": 1.1, "HSE06-D3(BJ)": 1.21, "rev-vdW-DF2": 1.11, "RPBE": 1.47, "ωB97M-V on a cluster": 1.38}, "agreement": "The slab's 3 methods with dispersion agree on the sign, and span 0.11 eV, or 10% of r²SCAN+rVV10's value. RPBE, without dispersion, has the same sign as r²SCAN+rVV10.", "zero_point_term_to_add_eV": {"r²SCAN+rVV10": -0.02}}, {"quantity": "reverse barrier", "definition": "The energy of saddle 1 less that of intermediate 4. It's the largest such rise on the way back from the path's end. In RPBE, another of the path's saddles or minima gives a larger value, which is the one given.", "eV": {"r²SCAN+rVV10": 2.28, "HSE06-D3(BJ)": 2.31, "rev-vdW-DF2": 2.2, "RPBE": 2.67, "ωB97M-V on a cluster": 2.43}, "agreement": "The slab's 3 methods with dispersion span 0.11 eV, or 5% of r²SCAN+rVV10's value.", "zero_point_term_to_add_eV": {"r²SCAN+rVV10": -0.05}}, {"quantity": "adsorption energy", "definition": "The energy of the adsorbed complex less that of the reactants apart. It's negative where the gas binds, before it reacts. Only places near the reacting sites were searched.", "eV": {"r²SCAN+rVV10": -0.43, "HSE06-D3(BJ)": -0.43, "rev-vdW-DF2": -0.41, "RPBE": -0.13, "ωB97M-V on a cluster": -0.43}, "agreement": "The slab's 3 methods with dispersion agree on the sign, and span 0.02 eV, or 5% of r²SCAN+rVV10's value. RPBE, without dispersion, has the same sign as r²SCAN+rVV10.", "zero_point_term_to_add_eV": {"r²SCAN+rVV10": 0.06}}, {"quantity": "reaction energy", "definition": "The energy of the products apart less that of the reactants apart. It's negative where the step releases energy. The surface after was relaxed from this path's end, and may not be in its lowest form.", "eV": {"r²SCAN+rVV10": -0.94, "HSE06-D3(BJ)": -0.86, "rev-vdW-DF2": -0.89, "RPBE": -0.87, "ωB97M-V on a cluster": -0.89}, "agreement": "The slab's 3 methods with dispersion agree on the sign, and span 0.08 eV, or 9% of r²SCAN+rVV10's value. RPBE, without dispersion, has the same sign as r²SCAN+rVV10.", "zero_point_term_to_add_eV": {"r²SCAN+rVV10": 0.01}}, {"quantity": "reaction energy before anything leaves", "definition": "The energy of the path's end less that of the reactants apart.", "eV": {"r²SCAN+rVV10": -1.1, "HSE06-D3(BJ)": -1.02, "rev-vdW-DF2": -1.03, "RPBE": -0.78, "ωB97M-V on a cluster": -1.05}, "agreement": "The slab's 3 methods with dispersion agree on the sign, and span 0.08 eV, or 7% of r²SCAN+rVV10's value. RPBE, without dispersion, has the same sign as r²SCAN+rVV10.", "zero_point_term_to_add_eV": {"r²SCAN+rVV10": 0.03}}, {"quantity": "desorption energy of what leaves", "definition": "The energy of the products apart less that of the path's end. It includes the surface's relaxation afterwards, and no barrier to it was searched for.", "eV": {"r²SCAN+rVV10": 0.16, "HSE06-D3(BJ)": 0.17, "rev-vdW-DF2": 0.14, "RPBE": -0.09, "ωB97M-V on a cluster": 0.16}, "agreement": "The slab's 3 methods with dispersion agree on the sign, and span 0.03 eV, or 19% of r²SCAN+rVV10's value. RPBE, without dispersion, has the opposite sign to r²SCAN+rVV10.", "zero_point_term_to_add_eV": {"r²SCAN+rVV10": -0.02}}], "rate_constants": {"about": "log₁₀ of rates in s⁻¹ over one saddle at one site, by harmonic transition-state theory. Each takes its method's energies, and r²SCAN+rVV10's quantum vibrations of the atoms that the zero-point terms cover, with those under 50 cm⁻¹ raised to that. The spread is that of the methods with dispersion. It isn't the whole error, since tunnelling, other paths, anharmonic motion and the other atoms' entropy are left out. None is given where a barrier is too low for the theory, or from a molecule that the method binds by under 3kT. They haven't been checked against measurements, and aren't rates of growth or etching.", "tables": [{"of": "From the gas over saddle 1. It's for a free site and an ideal gas at 1 Torr, and holds while adsorbed molecules mostly desorb again. None is given where they would mostly fill the site.", "rates": [{"celsius": 100, "log10_per_second": {"r²SCAN+rVV10": -11.8, "HSE06-D3(BJ)": -13.3, "rev-vdW-DF2": -11.9, "RPBE": -16.8, "ωB97M-V on a cluster": -15.6}, "spread_in_decades": 3.8}, {"celsius": 200, "log10_per_second": {"r²SCAN+rVV10": -8.8, "HSE06-D3(BJ)": -9.9, "rev-vdW-DF2": -8.8, "RPBE": -12.7, "ωB97M-V on a cluster": -11.7}, "spread_in_decades": 2.9}, {"celsius": 300, "log10_per_second": {"r²SCAN+rVV10": -6.7, "HSE06-D3(BJ)": -7.7, "rev-vdW-DF2": -6.8, "RPBE": -10.0, "ωB97M-V on a cluster": -9.1}, "spread_in_decades": 2.4}, {"celsius": 400, "log10_per_second": {"r²SCAN+rVV10": -5.3, "HSE06-D3(BJ)": -6.1, "rev-vdW-DF2": -5.3, "RPBE": -8.0, "ωB97M-V on a cluster": -7.3}, "spread_in_decades": 2.0}]}, {"of": "From the adsorbed complex over saddle 1. The molecule can desorb instead, so this doesn't rank gases by how readily they react.", "rates": [{"celsius": 100, "log10_per_second": {"r²SCAN+rVV10": -7.6, "HSE06-D3(BJ)": -9.1, "rev-vdW-DF2": -7.5, "RPBE": null, "ωB97M-V on a cluster": -11.3}, "spread_in_decades": 3.8}, {"celsius": 200, "log10_per_second": {"r²SCAN+rVV10": -3.5, "HSE06-D3(BJ)": -4.7, "rev-vdW-DF2": -3.4, "RPBE": null, "ωB97M-V on a cluster": -6.4}, "spread_in_decades": 3.0}, {"celsius": 300, "log10_per_second": {"r²SCAN+rVV10": -0.8, "HSE06-D3(BJ)": -1.8, "rev-vdW-DF2": -0.7, "RPBE": null, "ωB97M-V on a cluster": -3.2}, "spread_in_decades": 2.5}, {"celsius": 400, "log10_per_second": {"r²SCAN+rVV10": 1.1, "HSE06-D3(BJ)": 0.2, "rev-vdW-DF2": 1.1, "RPBE": null, "ωB97M-V on a cluster": -1.0}, "spread_in_decades": 2.1}]}, {"of": "Backwards from intermediate 4 over saddle 1. The molecule can desorb instead, so this doesn't rank gases by how readily they react. In RPBE another saddle or minimum gives a larger rise, so there the step is probably slower.", "rates": [{"celsius": 100, "log10_per_second": {"r²SCAN+rVV10": -19.3, "HSE06-D3(BJ)": -19.7, "rev-vdW-DF2": -18.2, "RPBE": null, "ωB97M-V on a cluster": -21.3}, "spread_in_decades": 3.1}, {"celsius": 200, "log10_per_second": {"r²SCAN+rVV10": -13.0, "HSE06-D3(BJ)": -13.4, "rev-vdW-DF2": -12.1, "RPBE": null, "ωB97M-V on a cluster": -14.6}, "spread_in_decades": 2.5}, {"celsius": 300, "log10_per_second": {"r²SCAN+rVV10": -8.9, "HSE06-D3(BJ)": -9.2, "rev-vdW-DF2": -8.2, "RPBE": null, "ωB97M-V on a cluster": null}}, {"celsius": 400, "log10_per_second": {"r²SCAN+rVV10": -6.0, "HSE06-D3(BJ)": -6.3, "rev-vdW-DF2": -5.4, "RPBE": null, "ωB97M-V on a cluster": null}}]}]}, "notes": ["Where two minima follow each other on the path, the saddle between them wasn't located. They can differ in conformation or in bonding.", "A separate search over sites and conformers found no product of this equation alone that lies more than 0.05 eV below this path's.", "HSE06-D3(BJ)'s exact exchange is on VASP's coarser grid (PRECFOCK = Fast). "], "states": {"about": "All of these are r²SCAN+rVV10's, unless a key names another method. An atom's number is its place in the cell, and a bonded neighbour is any atom within about 1.3 times the sum of the covalent radii, which at a saddle can be a mere contact. Energies count from the surface before the step, with any arriving gas far away. An imaginary wavenumber is from DFT's curvature along a direction that the optimiser's model gave, so its size is roughly a lower limit. Stiff vibrations are the harmonic ones above 1300 cm⁻¹, of the atoms around the reacting bonds alone. A slab's gap and edges are those of the whole thin slab at its k-points, surface states and underside included, so they aren't the material's own. Where a molecule has no bound empty level, its LUMO is a state of its box. The dipole is the whole cell's, and is positive where its positive end is on top. Bader's charges are from VASP's smooth valence density, in basins that critic2 found, and in tests lay up to 0.23 e from those of our DFT code (about 6% of Si's, and 10% of H's). ", "in_order": [{"state": "the surface before the step", "is": "a minimum", "lengths_Å": {"H157–C159": 2.77, "N151–H157": 1.02, "Al158–C159": 2.0}, "bonded_neighbours_Å": {"N151": "H154 1.02, H157 1.02, Si93 1.80, Al158 2.25", "H157": "N151 1.02", "Al158": "N163 1.87, N101 1.88, N133 2.22, N151 2.25, C159 2.00", "C159": "H160 1.10, H162 1.10, H161 1.10, Al158 2.00"}, "bader_charges_e": {"N151": -1.64, "H157": 0.44, "Al158": 2.4, "C159": -0.61}, "gap_eV": {"r²SCAN+rVV10": 3.71, "HSE06-D3(BJ)": 4.22}, "band_edges_from_the_vacuum_eV": {"r²SCAN+rVV10": {"highest_filled": -4.55, "lowest_empty": -0.84}, "HSE06-D3(BJ)": {"highest_filled": -5.14, "lowest_empty": -0.93}}, "dipole_e_Å": 0.49}, {"state": "the arriving gas", "is": "a molecule of NH₃", "lengths_Å": {"N167–H168": 1.01}, "stiff_vibrations_per_cm": [1663, 1665, 3449, 3570, 3574], "bonded_neighbours_Å": {"N167": "H169 1.01, H168 1.01, H170 1.01", "H168": "N167 1.01"}, "bader_charges_e": {"N167": -1.23, "H168": 0.41}, "homo_lumo_gap_eV": {"r²SCAN+rVV10": 6.21, "HSE06-D3(BJ)": 6.75}}, {"state": "the adsorbed complex", "is": "a minimum off the path, the lowest that was found with the gas whole, which may lie at another site", "energy_eV": -0.43, "lengths_Å": {"N167–H168": 1.02, "H170–N141": 2.13, "N167–H135": 2.23}, "bonded_neighbours_Å": {"H135": "N132 1.02", "N141": "H146 1.02, H164 1.03, Si88 1.72", "N167": "H168 1.02, H169 1.02, H170 1.03", "H168": "N167 1.02", "H170": "N167 1.03"}, "bader_charges_e": {"H135": 0.46, "N141": -1.7, "N167": -1.27, "H168": 0.39, "H170": 0.47, "sum over the atoms from the gas": -0.01}, "gap_eV": {"r²SCAN+rVV10": 3.62, "HSE06-D3(BJ)": 4.12}, "dipole_e_Å": 0.59}, {"state": "the path's start", "is": "a minimum", "energy_eV": -0.39, "lengths_Å": {"Al158–N167": 4.53, "H168–N151": 6.46, "H157–C159": 2.74, "N167–H168": 1.01, "N151–H157": 1.02, "Al158–C159": 2.0}}, {"state": "saddle 1", "is": "a saddle", "energy_eV": 1.1, "lengths_Å": {"Al158–N167": 3.98, "H168–N151": 6.02, "H157–C159": 1.41, "N167–H168": 1.01, "N151–H157": 1.34, "Al158–C159": 2.19}, "angles_deg": {"H168–N167–Al158": 116, "C159–Al158–N167": 60, "N167–H168–N151": 66, "H157–N151–H168": 26, "N151–H157–C159": 158, "Al158–C159–H157": 55}, "imaginary_wavenumber_per_cm": 1290, "bonded_neighbours_Å": {"N151": "H154 1.02, H157 1.34, Si93 1.74, Al158 2.05", "H157": "N151 1.34, Al158 1.81", "Al158": "H157 1.81, N163 1.85, N101 1.86, N151 2.05, N133 2.22, C159 2.19", "C159": "H162 1.09, H161 1.10, H160 1.10, Al158 2.19", "N167": "H168 1.01, H170 1.01, H169 1.02", "H168": "N167 1.01"}, "bader_charges_e": {"N151": -1.77, "H157": 0.34, "Al158": 2.43, "C159": -0.5, "N167": -1.31, "H168": 0.43}, "gap_eV": {"r²SCAN+rVV10": 3.63, "HSE06-D3(BJ)": 4.14}, "dipole_e_Å": 0.63}, {"state": "intermediate 1", "is": "a minimum", "energy_eV": -0.93, "lengths_Å": {"Al158–N167": 3.96, "H168–N151": 6.34, "H157–C159": 1.09, "N167–H168": 1.02, "N151–H157": 3.17, "Al158–C159": 3.8}, "other_bonds_since_the_reactants": "N142–Al158 formed, and N133–Al158 parted"}, {"state": "intermediate 2", "is": "a minimum", "energy_eV": -1.0, "lengths_Å": {"Al158–N167": 3.58, "H168–N151": 3.45, "H157–C159": 1.09, "N167–H168": 1.02, "N151–H157": 3.9, "Al158–C159": 5.91}, "bonded_neighbours_Å": {"N151": "H154 1.01, Si93 1.71, Al158 1.81", "H157": "C159 1.09", "Al158": "N151 1.81, N163 1.81, N101 1.83, N142 2.03, Si89 2.64", "C159": "H161 1.09, H160 1.09, H162 1.09, H157 1.09", "N167": "H170 1.02, H169 1.02, H168 1.02", "H168": "N167 1.02"}, "bader_charges_e": {"N151": -1.96, "H157": -0.03, "Al158": 2.42, "C159": 0.06, "N167": -1.28, "H168": 0.45}, "gap_eV": {"r²SCAN+rVV10": 3.62, "HSE06-D3(BJ)": 4.1}, "dipole_e_Å": 0.66, "other_bonds_since_the_reactants": "N142–Al158 formed, and N133–Al158 parted"}, {"state": "saddle 2", "is": "a saddle", "energy_eV": -0.68, "lengths_Å": {"Al158–N167": 2.86, "H168–N151": 3.62, "H157–C159": 1.09, "N167–H168": 1.02, "N151–H157": 3.5, "Al158–C159": 5.46}, "angles_deg": {"H168–N167–Al158": 72, "C159–Al158–N167": 38, "N167–H168–N151": 66, "H157–N151–H168": 66, "N151–H157–C159": 172, "Al158–C159–H157": 20}, "bonded_neighbours_Å": {"N151": "H154 1.01, Si93 1.70, Al158 1.82", "H157": "C159 1.09", "Al158": "N151 1.82, N163 1.83, N101 1.86, N142 2.08", "C159": "H161 1.09, H157 1.09, H160 1.09, H162 1.09", "N167": "H169 1.01, H170 1.01, H168 1.02", "H168": "N167 1.02"}, "bader_charges_e": {"N151": -1.97, "H157": -0.04, "Al158": 2.42, "C159": 0.07, "N167": -1.27, "H168": 0.46}, "gap_eV": {"r²SCAN+rVV10": 3.49, "HSE06-D3(BJ)": 3.97}, "dipole_e_Å": 0.73, "other_bonds_since_the_reactants": "N142–Al158 formed, and N133–Al158 parted"}, {"state": "intermediate 3", "is": "a minimum", "energy_eV": -1.17, "lengths_Å": {"Al158–N167": 2.03, "H168–N151": 3.7, "H157–C159": 1.09, "N167–H168": 1.02, "N151–H157": 4.53, "Al158–C159": 6.02}, "other_bonds_since_the_reactants": "N142–Al158 formed, and N133–Al158 parted"}, {"state": "intermediate 4", "is": "a minimum", "energy_eV": -1.17, "lengths_Å": {"Al158–N167": 1.98, "H168–N151": 2.96, "H157–C159": 1.09, "N167–H168": 1.02, "N151–H157": 5.1, "Al158–C159": 5.72}, "bonded_neighbours_Å": {"N151": "H154 1.02, Si93 1.71, Al158 1.83", "H157": "C159 1.09", "Al158": "N151 1.83, N163 1.85, N101 1.86, N167 1.98", "C159": "H160 1.09, H161 1.09, H162 1.09, H157 1.09", "N167": "H170 1.01, H168 1.02, H169 1.07, Al158 1.98", "H168": "N167 1.02"}, "bader_charges_e": {"N151": -1.93, "H157": -0.01, "Al158": 2.43, "C159": 0.09, "N167": -1.46, "H168": 0.43}, "gap_eV": {"r²SCAN+rVV10": 3.32, "HSE06-D3(BJ)": 3.78}, "dipole_e_Å": 0.96, "other_bonds_since_the_reactants": "N133–Al158 parted"}, {"state": "saddle 3", "is": "a saddle", "energy_eV": -0.42, "lengths_Å": {"Al158–N167": 1.93, "H168–N151": 1.34, "H157–C159": 1.09, "N167–H168": 1.3, "N151–H157": 5.04, "Al158–C159": 5.79}, "angles_deg": {"H168–N167–Al158": 71, "C159–Al158–N167": 24, "N167–H168–N151": 144, "H157–N151–H168": 25, "N151–H157–C159": 143, "Al158–C159–H157": 50}, "imaginary_wavenumber_per_cm": 1218, "bonded_neighbours_Å": {"N151": "H154 1.02, H168 1.34, Si93 1.74, Al158 2.06", "H157": "C159 1.09", "Al158": "N163 1.85, N101 1.86, N167 1.93, N151 2.06, N133 2.27, H168 1.95", "C159": "H160 1.09, H162 1.09, H161 1.09, H157 1.09", "N167": "H169 1.01, H170 1.01, H168 1.30, Al158 1.93", "H168": "N167 1.30, N151 1.34, Al158 1.95"}, "bader_charges_e": {"N151": -1.79, "H157": -0.03, "Al158": 2.44, "C159": 0.08, "N167": -1.54, "H168": 0.48}, "gap_eV": {"r²SCAN+rVV10": 3.48, "HSE06-D3(BJ)": 3.95}, "dipole_e_Å": 0.81}, {"state": "the path's end", "is": "a minimum", "energy_eV": -1.1, "lengths_Å": {"Al158–N167": 1.85, "H168–N151": 1.02, "H157–C159": 1.09, "N167–H168": 2.69, "N151–H157": 4.76, "Al158–C159": 5.61}, "bonded_neighbours_Å": {"N151": "H154 1.02, H168 1.02, Si93 1.80, Al158 2.23", "H157": "C159 1.09", "Al158": "N167 1.85, N163 1.86, N101 1.87, N133 2.22, N151 2.23", "C159": "H160 1.09, H161 1.09, H162 1.09, H157 1.09", "N167": "H169 1.01, H170 1.01, Al158 1.85", "H168": "N151 1.02"}, "bader_charges_e": {"N151": -1.65, "H157": -0.06, "Al158": 2.44, "C159": 0.17, "N167": -1.6, "H168": 0.44}, "gap_eV": {"r²SCAN+rVV10": 3.63, "HSE06-D3(BJ)": 4.14}, "dipole_e_Å": 0.57}, {"state": "the surface after the step", "is": "a minimum", "lengths_Å": {"Al158–N167": 1.85, "H168–N151": 1.02, "N167–H168": 2.69}, "bonded_neighbours_Å": {"N151": "H154 1.02, H168 1.02, Si93 1.80, Al158 2.23", "Al158": "N167 1.85, N163 1.86, N101 1.87, N133 2.22, N151 2.23", "N167": "H169 1.01, H170 1.01, Al158 1.85", "H168": "N151 1.02"}, "bader_charges_e": {"N151": -1.66, "Al158": 2.44, "N167": -1.59, "H168": 0.44}, "gap_eV": {"r²SCAN+rVV10": 3.64, "HSE06-D3(BJ)": 4.19}, "band_edges_from_the_vacuum_eV": {"r²SCAN+rVV10": {"highest_filled": -4.44, "lowest_empty": -0.8}, "HSE06-D3(BJ)": {"highest_filled": -5.02, "lowest_empty": -0.83}}, "dipole_e_Å": 0.59}, {"state": "the leaving gas", "is": "a molecule of CH₄", "lengths_Å": {"H157–C159": 1.09}, "bonded_neighbours_Å": {"H157": "C159 1.09", "C159": "H157 1.09, H161 1.09, H160 1.09, H162 1.09"}, "bader_charges_e": {"H157": -0.05, "C159": 0.15}, "homo_lumo_gap_eV": {"r²SCAN+rVV10": 9.69, "HSE06-D3(BJ)": 10.15}}]}, "structures": {"about": "Positions in Å of the reacting groups and the atoms that hold them, with the vacuum along +z. The slab is periodic in its plane, so two bonded atoms may be printed a cell apart. The minima and saddles are r²SCAN+rVV10's.", "the path's start": "Si93 7.71 8.97 13.01; N101 4.53 10.03 13.00; N133 2.19 9.01 14.41; N142 4.32 12.64 14.34; N151 6.69 9.08 14.46; H154 7.15 8.61 15.24; H157 6.61 10.06 14.72; Al158 4.27 9.16 14.66; C159 4.39 10.26 16.32; H160 3.48 10.84 16.54; H161 4.49 9.56 17.17; H162 5.23 10.96 16.40; N163 4.35 7.37 15.19; N167 0.27 10.22 16.49; H168 -0.52 9.73 16.90; H169 0.74 10.69 17.26; H170 -0.12 10.95 15.89", "saddle 1": "Si93 7.66 8.95 13.04; N101 4.59 10.08 12.98; N133 2.33 9.09 14.42; N142 4.33 12.47 14.46; N151 6.58 8.83 14.39; H154 6.98 8.16 15.05; H157 6.05 9.70 15.25; Al158 4.55 9.03 14.51; C159 5.19 10.20 16.25; H160 4.12 10.36 16.39; H161 5.52 9.56 17.09; H162 5.64 11.19 16.35; N163 4.27 7.41 15.37; N167 1.87 11.11 16.59; H168 2.08 11.26 17.57; H169 2.48 11.71 16.03; H170 0.91 11.39 16.43", "saddle 2": "Si93 7.72 8.99 13.05; N101 4.56 9.99 12.95; N133 1.86 8.93 14.48; N142 4.71 11.99 14.47; N151 6.76 9.07 14.44; H154 7.27 8.76 15.27; H157 9.28 10.45 16.43; Al158 5.21 9.99 14.69; C159 10.09 10.98 16.93; H160 10.65 10.29 17.58; H161 10.76 11.39 16.17; H162 9.68 11.79 17.54; N163 4.30 9.53 16.21; N167 6.48 11.37 16.86; H168 5.53 11.14 17.15; H169 7.11 11.02 17.57; H170 6.57 12.38 16.85", "saddle 3": "Si93 7.67 8.96 13.04; N101 4.57 10.06 12.97; N133 2.28 9.08 14.43; N142 4.28 12.66 14.34; N151 6.60 8.87 14.42; H154 7.00 8.16 15.04; H157 6.39 13.47 16.46; Al158 4.56 9.05 14.53; C159 5.72 14.16 16.99; H160 5.24 14.82 16.26; H161 4.97 13.60 17.54; H162 6.31 14.76 17.69; N163 4.29 7.42 15.38; N167 5.15 10.25 15.92; H168 6.19 9.79 15.29; H169 5.07 11.25 15.85; H170 5.12 9.97 16.90", "the path's end": "Si93 7.71 8.95 12.99; N101 4.57 10.05 12.99; N133 2.24 9.04 14.41; N142 4.29 12.64 14.34; N151 6.67 9.05 14.45; H154 7.08 8.48 15.19; H157 6.58 13.38 16.44; Al158 4.44 9.15 14.63; C159 5.90 14.03 16.99; H160 5.38 14.68 16.28; H161 5.17 13.43 17.54; H162 6.48 14.63 17.69; N163 4.38 7.40 15.25; N167 4.39 10.25 16.12; H168 6.72 10.01 14.79; H169 4.97 11.07 16.25; H170 4.38 9.76 17.01"}, "run_times": ["search for the lowest product with the learned potential PET-MAD and D3(BJ), 3 runs (170 to 172 atoms): 489 to 803 s each on 16 vCPUs (AMD EPYC, Intel Xeon).", "first guesses at the step's saddles with the learned potential PET-MAD and D3(BJ), 3 runs (170 to 172 atoms): 481 to 975 s each on 16 vCPUs (AMD EPYC, Intel Xeon).", "relaxations with a learned potential, and not DFT, 4 runs (165 to 170 atoms): 35 to 61 s each on one shared H100.", "checks of the proposed structures with the learned potential PET-MAD and D3(BJ), 4 runs (170 to 172 atoms): 61 to 910 s each on 8 vCPUs (AMD EPYC, Intel Xeon).", "search for the step's paths with the learned potential PET-MAD and D3(BJ) (170 atoms): 19,116 s on 16 vCPUs (AMD EPYC).", "searches for saddles and their ends with a learned potential, and not DFT, 3 runs (170 atoms): 36 to 444 s each on one shared H100.", "single points of a molecule or a capped cluster in HSE06-D3(BJ), ωB97M-V, r²SCAN+rVV10, in a triple-zeta basis, in PySCF, 9 runs (31 to 36 atoms): 202 to 395 s each on 16 vCPUs (AMD EPYC, Intel Xeon).", "single points of a molecule or a capped cluster in HSE06-D3(BJ), ωB97M-V, r²SCAN+rVV10, in a triple-zeta basis, in PySCF, 2 runs (4 to 5 atoms): 7 to 8 s each on 8 vCPUs (AMD EPYC, Intel Xeon)."]}